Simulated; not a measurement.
{"formula": "La2SiO5", "space_group": "C2/c", "property": "point defect", "of": {"defect": "N on O's site", "site": ["O", "8f", 0.2047, 0.4439, 0.4344]}, "method": {"name": "r²SCAN supercell at one k-point, searched from several starting structures in PBEsol, relaxed in VASP, given its energies by single points in our DFT code, corrected for its size, and set against HSE06's band edges", "program": "VASP 6.6.1 for the supercells' structures, with our DFT code for their energies, our DFT code for the band edges and the permittivity, and pydefect 0.10.1 for the correction", "known_error": "Twenty-four acceptors' levels were 0.26 eV from measured ones on average, and mostly too deep; formation energies were 0.5 eV off for Schottky and Frenkel pairs, nearly all in halides, and a like calculation of neutral oxygen vacancies was 0.8 eV off. All those tests but the oxygen vacancies' had VASP's energies for the supercells, and not our DFT code's. The cells weren't relaxed again in our DFT code, which would usually change the energies only slightly. A capture's relaxation and emission peak are more sensitive to that."}, "notes": ["Each charge's spin was chosen at a k-point that splits degenerate levels, and in PBEsol unless another came close there, so a higher one may be the true one. Only the nearest neighbours are listed, so longer bonds may be left out. HSE06 often makes so wide a gap too narrow, by a few tenths of an eV or, in the widest, by over 2 eV, so levels may lie further from one edge or both than is given, and one just inside the true gap may be missed. The edges' error also passes into the formation energies of charged states, and of those with a shallow or localised carrier.", "The remaining notes are on the crystal's structure and ground state.", "The gap in r²SCAN is typically 20 to 30% too narrow, by our tests."], "caution": "Some of these results are doubtful; see the notes after them.", "values": {"host_band_gap_eV": 5.57, "stable_charges": [1, 0, -1], "transition_levels": [{"charges": "+1/0", "above_valence_band_eV": null, "below_conduction_band_eV": null}, {"charges": "0/-1", "above_valence_band_eV": 2.16, "below_conduction_band_eV": 3.4}], "formation_energy_with_fermi_level_at_valence_band_top_eV": {"+1": null, "0": 2.43, "-1": 4.59}, "formation_energy_with_fermi_level_in_mid_gap_eV": 1.81, "growth_for_these_energies": {"favours_the_defect": "most", "chemical_potentials_from_elements_at_0_K_eV": {"N": -1.03, "O": -4.1}, "in_equilibrium_with": ["the phases into which the crystal would decompose, in its place", "N₂ gas at 1000 K and 1 bar", "solid La₄SiO₈ (structure by analogy)", "solid La₂Si₂O₇ from the Materials Project", "solid LaSi₃N₅ from the Materials Project"]}, "unpaired_electrons": {"+1": null, "0": 1, "-1": 0}, "capture_of_a_carrier": {"charge_before": 0, "captures": "electron", "zero_phonon_line_eV": 3.4, "relaxation_energy_eV": 1.22, "mean_phonon_energy_meV": 59, "huang_rhys_factor": null, "classical_barrier_to_nonradiative_capture_eV": null, "emission_peak_if_radiative_eV": 2.19, "emission_width_at_300_K_eV": 0.7}}, "structure": {"cell": {"a": 11.433, "b": 11.853, "c": 11.655, "beta": 98.8}, "sites": [["La", "8f", 0.0253, 0.1383, 0.4294], ["La", "8f", 0.1411, 0.3571, 0.9302], ["La", "8f", 0.1915, 0.3327, 0.2575], ["Si", "4e", 0, 0.8725, 0.25], ["Si", "8f", 0.1683, 0.4023, 0.5595], ["O", "4e", 0, 0.248, 0.25], ["O", "8f", 0.0217, 0.0514, 0.637], ["O", "8f", 0.0595, 0.3123, 0.5389], ["O", "8f", 0.1155, 0.2077, 0.7898], ["O", "8f", 0.1293, 0.4818, 0.1197], ["O", "8f", 0.1659, 0.22, 0.0767], ["O", "8f", 0.2047, 0.4439, 0.4344], ["O", "8f", 0.2159, 0.1567, 0.3661]], "relaxed_in": "r²SCAN", "starting_structure": "a calculated one from the Materials Project"}, "ground_state": {"method": "r²SCAN", "program": "our DFT code", "energy_above_hull_meV_per_atom": 76, "magnetic_order": "none"}, "notes_on_the_results": {"notes": ["Charges from +1 to −1 were calculated, in a supercell of 96 atoms whose images lie 11.4 Å apart. There, at one mean-value k-point, away from Γ, VASP relaxed 13 defect structures with PBEsol, and then, with r²SCAN, the best at each charge that the defect held. A relaxation stops, often at its first step in the second functional, once it is predicted to gain under 4 meV more in the first or 8 meV in the second, and that gain is counted. One that runs out of steps may have up to 50 meV left. The size correction (after Kumagai and Oba) uses a static permittivity of 11.6 to 15.0 by axis. Of three sites it is on the one that is lowest at a charge of −1, by 0.13 and 0.30 eV in PBEsol. Its other charges were started only there, and on another site its levels may differ. Of the eight sites that O has, only three were calculated.", "Aligned by the mean electrostatic potential, HSE06's valence-band top lies 0.71 eV below r²SCAN's, and its conduction-band bottom 0.34 eV above r²SCAN's, whose gap is 4.51 eV with the supercell's settings. Unless it is said below, a deep level stays put while those edges move, so its depth changes by that edge's shift.", "The formation energies and levels are from single points in our DFT code with r²SCAN, at the same k-point, on the structures that VASP relaxed: the perfect cell's and the defect's at charges of +1, 0 and −1. The elements' energies are our DFT code's too, as the chemical potentials are. The structures, the spins, the orbitals that decide which states count and the relaxation that follows a capture are VASP's. So are r²SCAN's own gap and band edges above.", "At a charge of −1, it has 1 Si at 1.70 Å and 2 La at 2.40 to 2.44 Å, where O had 1 Si at 1.65 Å and 2 La at 2.43 to 2.47 Å, and lies 0.3 Å off the site. At a charge of 0, with one unpaired electron and 77% of the atoms' spin on one N, it has 1 Si at 1.74 Å and 2 La at 2.47 to 2.55 Å, where O had 1 Si at 1.65 Å and 2 La at 2.43 to 2.47 Å. At a charge of +1, with two unpaired electrons and 70% of the atoms' spin on one N, it has 1 Si at 1.78 Å and 2 La at 2.60 to 2.63 Å, where O had 1 Si at 1.65 Å and 2 La at 2.43 to 2.47 Å.", "These energies put the crystal 42 meV per atom above its competing phases of other formulas, so it is taken as level with them, which narrows the chemical potentials' range or fixes them.", "At a charge of 0 the defect can capture an electron from the conduction-band bottom, which frees 3.40 eV. The atoms then move, by 5.0 amu^½ Å in mass-weighted distance, and give 1.22 eV to phonons, so the emission peaks at 2.19 eV. Of that relaxation, 0.39 eV is the correction for the cell's size, mostly for the ions' polarisation beyond it. The motion and its forces are only those within the cell. By the forces that set off that motion, the phonons' mean energy is 59 meV. That makes the band 0.63 eV wide at half its height in the cold, and 0.70 eV at 300 K. The classical barrier to capture and the Huang–Rhys factor are too sensitive to the small forces that were left on the initial structure to be given. Any error in HSE06's gap passes into these energies. Stiff modes rule the phonons' mean energy, so a Huang–Rhys factor made from it would be a lower bound. In our tests in GaN, this method's emission peaks were 0.15 to 0.9 eV too low.", "Much of the conduction-band bottom lies on La, whose 4f levels r²SCAN misplaces, so the defect's levels are less sure than usual.", "N₂ and O₂ are taken as no richer than at 1000 K and 1 bar, and all else is at 0 K. With the Fermi level less than 0.97 eV below the conduction-band bottom its energy is below zero, so it would form until it had pushed the Fermi level back.", "With two or more holes, this defect may have a lower structure than the search found, since the atoms around it can then bond or move in more ways than were tried. So the values that this is likeliest to change aren't given, and the others are for the structures that were found.", "The remaining notes are on the crystal's structure and ground state.", "The crystal lies 76 meV per atom above another structure of this formula, one from the Materials Project in space group P2_1/c."]}, "run_times": {"this_property": ["Our DFT code, r²SCAN single point (48 atoms, 16 k-points): 11 s on 16 vCPUs (AMD EPYC).", "Our DFT code, HSE06 single point (48 atoms, 8 k-points): 3.7 min on 32 vCPUs (AMD EPYC).", "Our DFT code, r²SCAN single point with band energies (48 atoms, 30 k-points, bands at 4 k-points): 18 s on 16 vCPUs (AMD EPYC).", "Our DFT code, r²SCAN DFPT Γ-point phonons, permittivity and Born charges with their ground state (48 atoms, 16 k-points, further k-points of its own for the field's response): 2.8 min on 16 vCPUs (AMD EPYC).", "pydefect, finite-size charge corrections, 14 runs: 2 to 4 s each on 4 vCPUs (AMD EPYC), summing to 34 s.", "Our DFT code, r²SCAN single point, 4 runs (96 atoms, 1 k-point): from 53 s (charged cell) to 6.5 min (spin-polarised) on 4 vCPUs (Intel Xeon), summing to 13 min.", "Its runs, timed or not, include those on the perfect crystal, and any on an element, but not those behind its hull of competing phases."]}}